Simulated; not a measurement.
{"material": "amorphous SiO₂/largely crystalline HfO₂ with an oxide layer of 75% Rb and 25% U", "family": "dipole layers between amorphous silica and largely crystalline hafnia", "design": {"dopant": "Rb", "codopant": "U", "share": 25}, "added_cations_1e14_per_cm2": {"Rb": 5.44, "U": 1.81}, "method": "Learned potentials made this structure. NEP89 quenched the two films, and PET-MAD relaxed them, and then, with every mass set to 25 u, melted the middle of the stack at 5000 K, held it at 3200 K for 4.5 ps, cooled it to 1400 K in 9 ps and then to 100 K, and relaxed it. r²SCAN at 500 eV (PAW, Γ point, dipole correction) then relaxed it for up to 12 steps, towards 0.12 eV/Å. Atoms tagged 0 stayed where the potentials put them, and those tagged 2 moved as one body. The undoped stacks' and crystalline oxides' values were calculated beforehand in the DFT code, with the same PAW files. A threshold shift is the vacuum step of a blank, which is the same stack with a layer of HfO₂, less this stack's.", "check_against_measurements": "This method missed its check: for six elements, differences between mean shifts were 0.32 V off, where 0.25 was allowed and predicting no change gives 0.44. That supports a large change's direction, and not its size. The other quantities are unchecked. No measured shift was compared for Rb. No measured shift was compared for U.", "limits": "There is no silicon channel, gate metal or fixed charge, and the layer was put at the interface by hand. The potentials have no explicit long-range electrostatics. PET-MAD's energies favour large dipoles more than r²SCAN's do, so it probably exaggerates differences between layers. The slab's free faces can set its gap. The melt's height is fixed by an assumed volume for each oxide, which the added thickness mostly repeats.", "note": "This is one small glass. Its step scatters from glass to glass by 0.6 to 1.2 V, depending on the layer, so only the mean of many is a prediction. A state's shares are as the DFT code divides it among the atoms, and another division would give other shares.", "zero_of_the_shifts": "The blank only adds HfO₂ to HfO₂, which should shift nothing, yet its vacuum step lies 0.26 ± 0.05 V from that of the stack with no layer, for an unknown cause. So the zero of these shifts is unsure by about that much, and those from the blank were mostly more negative than the measured ones.", "threshold_shift_of_all_cells_V": {"mean": -1.321, "standard_error": 0.109, "cells": 113, "mean_from_the_stack_with_no_layer": -1.048}, "r2SCAN": {"vacuum_step_hafnia_less_silica_eV": -0.113, "slab_gap_eV": 2.256, "highest_filled_state_shares": {"O": 0.92, "Si": 0.0, "Hf": 0.06, "Rb": 0.01, "U": 0.0}, "lowest_empty_state_shares": {"O": 0.12, "Si": 0.0, "Hf": 0.01, "Rb": 0.01, "U": 0.87}, "threshold_shift_V": -1.815, "largest_force_left_eV_per_angstrom": 0.114, "dopants": {"Rb": {"effective_coordination_number": 5.16, "oxygen_bond_angstrom": 2.899, "share_of_its_oxygens_on_Si": 0.29, "share_of_its_oxygens_on_Hf": 0.58}, "U": {"effective_coordination_number": 4.19, "oxygen_bond_angstrom": 1.977, "share_of_its_oxygens_on_Si": 0.0, "share_of_its_oxygens_on_Hf": 0.44}}, "Si_O_Si_bridges": 47, "oxygens_on_one_Si": 2, "O_O_bonds": 0}, "structure_from_the_learned_potentials": {"cell_angstrom": [10.5, 10.5, 30.0], "elements": "O O O O Si O O Si Si Si O O Si O O O O Si Si O O O O O Si Si O Si O O O O O Si Si Si O Si Si Si Si O O O O O O Si O O O O O O O O O O Si Si Si O O Si O O Si O O O Si O O O O O Hf O O Hf O O O O Hf O O O O O O O Hf O Hf O Hf O O Hf O O Hf Hf Hf Hf O Hf Hf O O Hf O O Hf O O O O O O Hf Hf O Hf O O O O O Hf Hf Hf O O Hf O Hf O O Hf O O O Rb O U O Rb O O U O Rb O Rb Rb O Rb O O", "tags": "10110100000110001001000101100101011111111000110110010101111011101001000121111222212212211111221112221112111221121212212121112112121222221221122211111111111111111", "positions_angstrom": [[1.74, 6.579, 10.863], [8.428, 9.501, 7.565], [1.518, 2.594, 9.551], [3.162, 5.808, 12.786], [6.46, 1.243, 6.088], [8.769, 7.314, 12.07], [7.334, 5.438, 5.805], [0.918, 10.482, 6.602], [5.293, 10.36, 8.333], [8.407, 6.592, 6.264], [3.147, 2.494, 6.171], [8.344, 4.73, 12.494], [7.382, 7.633, 11.226], [2.041, 4.934, 6.142], [6.105, 4.55, 8.055], [6.341, 0.931, 7.681], [5.139, 10.14, 9.931], [0.314, 2.493, 8.415], [7.405, 8.448, 8.26], [1.959, 9.39, 10.33], [0.814, 1.424, 7.325], [8.409, 8.034, 5.433], [5.873, 8.886, 7.872], [4.59, 5.181, 10.307], [0.693, 5.272, 7.009], [5.362, 9.914, 11.519], [6.072, 0.811, 12.117], [3.574, 0.929, 6.216], [9.287, 2.164, 8.808], [4.542, 2.633, 9.716], [3.861, 0.274, 7.692], [3.925, 9.591, 12.192], [2.281, 0.068, 5.704], [0.652, 9.338, 9.401], [1.711, 6.588, 12.524], [9.471, 5.8, 11.96], [2.982, 3.596, 11.538], [0.577, 6.508, 9.733], [9.004, 1.097, 10.002], [6.84, 4.713, 11.843], [2.458, 10.223, 11.662], [7.872, 6.982, 7.756], [10.147, 10.115, 5.654], [5.003, 0.852, 5.418], [6.345, 8.659, 11.947], [10.378, 7.953, 9.637], [0.218, 3.897, 7.674], [7.125, 1.703, 11.27], [3.045, 1.084, 11.004], [9.927, 5.966, 6.238], [1.153, 6.205, 8.237], [6.821, 6.117, 11.008], [7.592, 0.254, 5.428], [1.425, 0.055, 12.778], [3.555, 4.084, 8.182], [7.406, 0.828, 9.908], [0.328, 5.629, 12.834], [6.77, 3.282, 11.052], [2.986, 2.485, 10.316], [6.264, 4.364, 6.423], [4.003, 4.834, 11.807], [10.128, 10.486, 9.937], [9.904, 5.545, 10.39], [4.898, 4.13, 9.096], [8.788, 1.687, 11.57], [6.743, 2.852, 5.974], [3.355, 4.049, 6.556], [1.578, 7.811, 13.464], [0.94, 9.397, 7.806], [4.732, 4.597, 5.868], [8.635, 9.6, 5.955], [7.65, 8.392, 9.844], [4.551, 9.559, 22.766], [10.106, 1.076, 17.041], [5.906, 7.913, 20.815], [5.573, 5.888, 19.392], [7.124, 2.419, 20.444], [7.32, 0.813, 24.526], [2.022, 9.557, 22.56], [0.78, 2.559, 24.148], [7.319, 7.815, 24.538], [3.918, 7.105, 15.953], [7.319, 4.308, 24.532], [4.876, 4.313, 24.575], [1.987, 9.448, 20.373], [4.876, 7.807, 24.577], [4.555, 2.561, 22.761], [8.519, 0.763, 20.885], [5.963, 0.763, 20.414], [8.171, 4.334, 20.902], [7.391, 10.468, 16.338], [3.125, 9.159, 18.808], [6.025, 2.56, 24.155], [9.798, 9.559, 22.769], [4.326, 4.44, 18.648], [6.72, 6.909, 17.218], [9.53, 0.733, 18.882], [4.878, 0.812, 24.577], [7.271, 6.068, 22.577], [6.023, 9.559, 24.158], [8.47, 6.066, 19.004], [3.126, 6.172, 18.805], [1.119, 2.395, 17.242], [0.774, 6.06, 24.151], [2.076, 2.679, 20.448], [1.814, 6.053, 20.376], [0.617, 1.876, 19.361], [3.436, 7.809, 23.046], [6.019, 6.06, 24.158], [3.268, 4.35, 20.853], [10.402, 3.968, 17.303], [8.684, 7.811, 23.059], [2.775, 3.042, 18.523], [7.269, 9.561, 22.573], [7.167, 6.202, 20.511], [4.554, 6.062, 22.758], [10.132, 4.313, 24.579], [8.488, 2.595, 18.931], [2.073, 7.813, 24.524], [2.846, 0.82, 20.86], [9.8, 6.063, 22.765], [9.686, 4.44, 19.128], [6.969, 9.603, 20.428], [0.655, 4.281, 20.528], [3.44, 4.311, 23.043], [3.242, 7.755, 20.947], [6.299, 8.07, 15.037], [2.026, 2.562, 22.56], [5.841, 9.069, 18.532], [2.073, 4.306, 24.517], [4.49, 7.728, 19.311], [3.441, 0.81, 23.043], [8.687, 4.312, 23.058], [10.133, 0.811, 24.577], [9.802, 2.563, 22.765], [0.778, 9.557, 24.15], [0.746, 7.764, 20.696], [8.69, 0.811, 23.055], [2.073, 0.808, 24.514], [5.705, 3.2, 19.326], [9.778, 7.837, 19.187], [2.023, 6.066, 22.564], [10.13, 7.808, 24.582], [7.275, 2.565, 22.571], [9.82, 9.388, 13.853], [8.298, 9.538, 18.871], [5.44, 6.203, 15.451], [9.333, 8.025, 17.112], [4.559, 0.887, 17.965], [0.336, 9.695, 19.235], [5.416, 4.672, 12.68], [7.327, 8.687, 16.875], [4.854, 4.589, 16.738], [7.683, 2.951, 16.278], [2.107, 2.028, 15.704], [1.116, 6.357, 16.159], [2.995, 9.756, 14.955], [6.935, 5.295, 14.921], [0.86, 2.626, 13.335], [0.426, 6.16, 18.837], [8.48, 7.835, 20.875]]}, "structure_after_r2SCAN": {"cell_angstrom": [10.5, 10.5, 30.0], "elements": "O O O O Si O O Si Si Si O O Si O O O O Si Si O O O O O Si Si O Si O O O O O Si Si Si O Si Si Si Si O O O O O O Si O O O O O O O O O O Si Si Si O O Si O O Si O O O Si O O O O O Hf O O Hf O O O O Hf O O O O O O O Hf O Hf O Hf O O Hf O O Hf Hf Hf Hf O Hf Hf O O Hf O O Hf O O O O O O Hf Hf O Hf O O O O O Hf Hf Hf O O Hf O Hf O O Hf O O O Rb O U O Rb O O U O Rb O Rb Rb O Rb O O", "tags": "10110100000110001001000101100101011111111000110110010101111011101001000121111222212212211111221112221112111221121212212121112112121222221221122211111111111111111", "positions_angstrom": [[1.755, 6.585, 10.839], [8.428, 9.501, 7.565], [1.515, 2.584, 9.552], [3.165, 5.815, 12.761], [6.46, 1.243, 6.088], [8.784, 7.325, 12.066], [7.334, 5.438, 5.805], [0.918, 10.482, 6.602], [5.293, 10.36, 8.333], [8.407, 6.592, 6.264], [3.147, 2.494, 6.171], [8.365, 4.734, 12.458], [7.392, 7.653, 11.239], [2.041, 4.934, 6.142], [6.105, 4.55, 8.055], [6.341, 0.931, 7.681], [5.134, 10.16, 9.927], [0.314, 2.493, 8.415], [7.405, 8.448, 8.26], [1.977, 9.417, 10.303], [0.814, 1.424, 7.325], [8.409, 8.034, 5.433], [5.873, 8.886, 7.872], [4.595, 5.194, 10.29], [0.693, 5.272, 7.009], [5.361, 9.93, 11.516], [6.063, 0.835, 12.109], [3.574, 0.929, 6.216], [9.287, 2.164, 8.808], [4.543, 2.632, 9.71], [3.861, 0.274, 7.692], [3.924, 9.587, 12.173], [2.281, 0.068, 5.704], [0.654, 9.349, 9.404], [1.716, 6.59, 12.499], [9.481, 5.816, 11.947], [2.982, 3.616, 11.515], [0.58, 6.518, 9.728], [8.999, 1.105, 10.008], [6.85, 4.729, 11.848], [2.455, 10.221, 11.663], [7.872, 6.982, 7.756], [10.147, 10.115, 5.654], [5.003, 0.852, 5.418], [6.362, 8.696, 11.936], [10.384, 7.964, 9.636], [0.218, 3.897, 7.674], [7.116, 1.72, 11.257], [3.039, 1.104, 11.039], [9.927, 5.966, 6.238], [1.153, 6.205, 8.237], [6.804, 6.144, 11.035], [7.592, 0.254, 5.428], [1.395, 0.017, 12.759], [3.555, 4.084, 8.182], [7.4, 0.843, 9.896], [0.345, 5.626, 12.804], [6.764, 3.298, 11.048], [2.986, 2.485, 10.318], [6.264, 4.364, 6.423], [4.005, 4.847, 11.786], [10.12, 10.492, 9.926], [9.907, 5.557, 10.373], [4.898, 4.13, 9.096], [8.776, 1.698, 11.569], [6.743, 2.852, 5.974], [3.355, 4.049, 6.556], [1.59, 7.817, 13.43], [0.94, 9.397, 7.806], [4.732, 4.597, 5.868], [8.635, 9.6, 5.955], [7.656, 8.388, 9.839], [4.529, 9.329, 22.585], [10.105, 0.829, 16.85], [5.894, 7.696, 20.6], [5.523, 5.626, 19.293], [7.124, 2.186, 20.266], [7.298, 0.583, 24.345], [2.0, 9.327, 22.379], [0.758, 2.329, 23.967], [7.298, 7.585, 24.357], [4.008, 6.867, 15.784], [7.298, 4.078, 24.351], [4.855, 4.083, 24.394], [1.987, 9.214, 20.188], [4.854, 7.577, 24.396], [4.533, 2.331, 22.58], [8.509, 0.528, 20.694], [5.96, 0.531, 20.235], [8.166, 4.103, 20.712], [7.402, 10.182, 16.098], [3.102, 8.916, 18.608], [6.003, 2.33, 23.974], [9.776, 9.329, 22.588], [4.307, 4.19, 18.52], [6.612, 6.64, 17.08], [9.516, 0.484, 18.693], [4.856, 0.582, 24.396], [7.249, 5.838, 22.396], [6.002, 9.329, 23.977], [8.442, 5.846, 18.825], [3.099, 5.932, 18.61], [1.114, 2.163, 17.097], [0.753, 5.83, 23.97], [2.045, 2.437, 20.281], [1.803, 5.815, 20.199], [0.596, 1.616, 19.2], [3.415, 7.579, 22.865], [5.997, 5.83, 23.977], [3.241, 4.117, 20.669], [10.405, 3.735, 17.126], [8.662, 7.581, 22.878], [2.75, 2.797, 18.364], [7.248, 9.331, 22.392], [7.148, 5.979, 20.336], [4.532, 5.832, 22.577], [10.11, 4.083, 24.398], [8.477, 2.353, 18.742], [2.051, 7.583, 24.343], [2.829, 0.581, 20.678], [9.778, 5.833, 22.584], [9.657, 4.217, 18.954], [6.963, 9.378, 20.257], [0.63, 4.036, 20.342], [3.418, 4.081, 22.862], [3.238, 7.524, 20.752], [6.483, 7.718, 14.858], [2.005, 2.332, 22.379], [5.82, 8.847, 18.307], [2.051, 4.077, 24.336], [4.478, 7.487, 19.103], [3.42, 0.58, 22.862], [8.666, 4.082, 22.877], [10.111, 0.581, 24.396], [9.78, 2.333, 22.584], [0.756, 9.327, 23.969], [0.741, 7.532, 20.516], [8.668, 0.581, 22.874], [2.051, 0.578, 24.333], [5.696, 2.949, 19.162], [9.775, 7.61, 19.03], [2.002, 5.836, 22.383], [10.109, 7.578, 24.401], [7.253, 2.335, 22.39], [9.891, 9.408, 14.182], [8.287, 9.286, 18.688], [5.482, 5.874, 15.298], [9.334, 7.788, 16.943], [4.571, 0.686, 17.794], [0.326, 9.463, 19.063], [5.41, 4.681, 12.669], [7.313, 8.41, 16.708], [4.821, 4.318, 16.612], [7.729, 2.574, 16.086], [2.121, 1.83, 15.565], [1.227, 6.127, 16.091], [3.033, 9.584, 14.948], [6.969, 4.909, 14.853], [0.866, 2.593, 13.284], [0.403, 5.919, 18.679], [8.467, 7.612, 20.705]]}, "run_times": ["melt and quench of 2 cells with the learned potential PET-MAD, 64 runs (161 atoms): 2,244 to 7,553 s each on 4 vCPUs (AMD EPYC, Intel Xeon).", "r²SCAN relaxation, 122 runs (161 atoms): 326 to 2,683 s each on 16 vCPUs (AMD EPYC, Intel Xeon).", "HSE06 single point, 2 runs (161 atoms): 611 to 837 s each on 16 vCPUs (AMD EPYC)."]}